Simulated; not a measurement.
{"formula": "CuGaSe2", "space_group": "I-42d", "property": "the band gap in LAK, TASK, mTASK or HLE17, semilocal stand-ins for a hybrid", "method": {"name": "a meta-GGA made for gaps, starting from the crystal as relaxed in r²SCAN", "program": "VASP 6.6.1", "settings": {"functional": "LAK"}, "run_in": "LAK", "in_general": "Each meta-GGA is self-consistent on the ground state's structure and magnetic order, without spin–orbit coupling. In our tests against measured gaps, mean errors for s–p semiconductors and wide-gap insulators were: TASK +0.1 and −0.5 eV, mTASK +0.4 and +0.5, LAK −0.2 and −2.4, HLE17 −0.3 and −1.7, and r²SCAN −0.6 and −2.5. All were low for oxides with empty d shells, and TASK averaged −0.7 in oxides and fluorides. VASP gives the levels, and our own scripts find the band edges. Any check in GPAW calls Libxc through a wrapper of our own for LAK and HLE17, and makes some of its PAW files afresh."}, "values": {"band_gap_in_LAK_in_eV": 0.91, "excess_of_the_least_direct_gap_over_the_band_gap_in_LAK_in_eV": 0}, "structure": {"cell": {"a": 5.608, "c": 11.097}, "sites": [["Cu", "4a", 0, 0, 0], ["Ga", "4b", 0, 0, 0.5], ["Se", "8d", 0.2464, 0.25, 0.125]], "relaxed_in": "r²SCAN", "starting_structure": "a measured one from the Crystallography Open Database"}, "notes_on_the_results": {"notes": ["Band gap in LAK, by VASP, on the structure that r²SCAN gave: 0.91 eV, direct, at Γ.", "Band gap in r²SCAN itself, by our DFT code in the ground state: 0.57 eV, direct, at Γ."]}, "run_times": {"this_calculation": ["VASP, LAK ground state and band-edge search (8 atoms, 5×5×5 k-mesh): 2.3 min on 16 vCPUs (Intel Xeon)."]}}